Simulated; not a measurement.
{"formula": "RhPdCuSb", "space_group": "F-43m", "property": "Bader charges", "method": {"name": "r²SCAN, with Bader's analysis of the density", "program": "our DFT code", "known_error": "In our tests on over 100 crystals, our DFT code's and VASP's mean charges of an element differed by 0.01 e in the median, and by about 0.3 e at most, in perchlorates, where our DFT code's match a calculation with all the electrons."}, "notes": ["A Bader charge is not an oxidation state: in a salt it's usually smaller, and in an alloy it also counts how the atoms share the space.", "Our own script averages the atoms' charges, and gives any maximum of the density on a bond between two like atoms of a non-metal or metalloid to those atoms.", "Electrons between the atoms, as in an electride, count as an atom's unless the density has a maximum there.", "The values leave out spin–orbit coupling."], "values": {"mean_charges_e": {"Rh": -0.46, "Pd": -0.35, "Cu": 0.26, "Sb": 0.56}, "mean_basin_volumes_Å3": {"Rh": 16.5, "Pd": 15.9, "Cu": 11.4, "Sb": 16.8}}, "structure": {"cell": {"a": 6.232}, "sites": [["Rh", "4a", 0, 0, 0], ["Pd", "4b", 0.5, 0.5, 0.5], ["Cu", "4c", 0.25, 0.25, 0.25], ["Sb", "4d", 0.75, 0.75, 0.75]], "relaxed_in": "r²SCAN", "starting_structure": "a calculated one from the Alexandria database"}, "ground_state": {"method": "r²SCAN", "program": "our DFT code", "energy_above_hull_meV_per_atom": 88, "magnetic_order": "none"}, "run_times": {"this_property": ["Our DFT code, r²SCAN single point with Bader charges (4 atoms, 15×15×15 k-mesh): 20 s on 4 vCPUs (AMD EPYC)."]}}